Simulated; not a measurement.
{"film": "amorphous Ga–Zn oxide (Ga:Zn = 1:2)", "defect": "none", "method": "Plane-wave PAW DFT in VASP 6.6.1, with the potentials In_d, Ga_d_GW, Zn, O and H, at 450 eV, in a periodic amorphous cell of about 72 metal atoms, made self-consistent at the one k-point (¼, ¼, ¼). Each run begins with a rough one in PBEsol, which in a charged cell gives a BRMIX warning, as it starts from neutral atoms. Every run is a single point at a structure that r²SCAN relaxed in our DFT code, in a cell that a learned potential had quenched. r²SCAN and LAK are meta-GGAs, and HSE06 is a screened hybrid. A quadrupole coupling, as NMR sees it, is C_Q = eQV_zz/h, where V_zz is the largest principal value in size of the electric field gradient at the nucleus, with the atoms at rest and no spin. η is that tensor's asymmetry, from 0 to 1, and near 1 the sign of C_Q means little. Q is 2.85783 for ²H, −25.58 for ¹⁷O, 772 for ¹¹⁵In, 107 for ⁷¹Ga and 122 for ⁶⁷Zn, in mb (Pyykkö, Mol. Phys. 116, 1328, 2018), the last good to 8%. The cores are frozen, so their polarisation is left out. Semicore r²SCAN frees the s and p shells under the metals' d shells, with their _sv_GW potentials at 520 eV. In, Ga and Zn count as bonded to O within 2.65, 2.35 and 2.5 Å, and to H within 2.45, 2.2 and 2.25, and H to O within 1.3.", "film's_making": "The film is modelled by 7 cubic, periodic and stoichiometric cells of 156 atoms, with no surface and no hydrogen of their own. A learned potential cooled each from a melt, at 30 K/ps from 1,900 to 700 K, at no pressure. Most compositions were cooled more slowly, but those like this one then tend to crystallise. 1 more of this film's cells was dropped for beginning to crystallise. r²SCAN relaxed the cells to zero pressure, though a cube keeps a shear stress of about 1 GPa, and aged them: it put a vacancy (neutral, and +2) or a proton at each O, or a hydride beside each metal atom, relaxed, undid that and relaxed again, and kept any form that was over 0.04 eV lower with no O–O or metal–metal bond. A wider search can still find lower ones. A sputtered or ALD film isn't made so, and its structure may differ.", "known_errors": "Against PySCF's r²SCAN with all electrons in 11 small molecules, the gradients at In, Ga and Zn were on average 10 to 12% too small with the usual potentials, and 2 to 4% with semicore ones, which free the next s and p shells. With either they were about 4% too small at O, and 3% too large at H. In four cells of amorphous InGaZnO₄, semicore potentials raised In's by 10%, Ga's by 9% and Zn's by 4%. No value here is corrected for that. In five defects' cells with the usual potentials, a cutoff of 600 eV or four k-points moved an element's in r²SCAN by under 1% on average. No larger cell was tried, and no second code has repeated a film.", "lab_check": "Against seven measured couplings of Zn, Ga and O in crystalline oxides and hydroxides, r²SCAN's median miss was 20%, which misses our bar of 15%, LAK's 20% and HSE06's 18%. r²SCAN's were 20 to 26% too small at three Ga, 43% at the one Zn, and up to 17% too large at three O. With semicore potentials, which we tried afterwards, its median miss was 18%. We found none at In or H, or in a film.", "series": "Quadrupole couplings: perfect cells of amorphous Ga–Zn oxide (Ga:Zn = 1:2)", "cell": {"name": "cell 3", "atoms": "Ga24 Zn48 O84", "side_Å": 12.61, "film's_density_g/cm³": 5.14}, "⁷¹Ga": {"columns": "the atom (and its neighbours), its shortest and longest bonds in Å, C_Q in MHz in r²SCAN, LAK, HSE06 and semicore r²SCAN, and η in r²SCAN", "rows": ["0 (4 O) 1.84 1.92 13.0 13.0 13.5 14.4 0.72", "1 (4 O) 1.82 1.87 -17.6 -17.6 -18.4 -19.5 0.97", "2 (4 O) 1.82 1.92 21.5 21.7 22.5 23.5 0.17", "3 (4 O) 1.79 1.88 -14.3 -14.2 -15.2 -15.4 0.96", "4 (4 O) 1.83 1.88 17.0 17.0 17.5 19.1 0.71", "5 (4 O) 1.81 1.88 -11.4 -11.4 -12.0 -12.6 0.68", "6 (4 O) 1.82 1.86 -8.0 -8.1 -8.5 -9.3 0.38", "7 (4 O) 1.81 1.87 -14.7 -14.6 -15.2 -15.9 0.52", "8 (4 O) 1.81 1.91 -21.8 -21.6 -22.8 -23.3 0.33", "9 (4 O) 1.82 1.88 -15.4 -15.4 -16.1 -17.5 0.96", "10 (4 O) 1.83 1.87 9.6 9.7 -10.0 -10.5 0.99", "11 (4 O) 1.86 1.89 -3.9 -3.9 -4.1 -4.5 0.16", "12 (4 O) 1.80 1.88 -9.5 -9.6 -10.2 -10.4 0.72", "13 (4 O) 1.81 1.89 -18.5 -18.7 -19.6 -20.3 0.51", "14 (4 O) 1.80 1.92 18.4 18.5 19.4 20.2 0.70", "15 (4 O) 1.82 1.86 10.9 10.9 11.3 12.0 0.59", "16 (4 O) 1.81 1.97 25.3 25.4 26.4 27.9 0.88", "17 (4 O) 1.82 1.89 -19.4 -19.4 -20.3 -21.8 0.41", "18 (4 O) 1.83 1.92 11.5 11.4 12.0 12.5 0.62", "19 (4 O) 1.81 1.88 12.0 12.1 12.5 12.8 0.75", "20 (5 O) 1.88 2.01 5.4 5.5 5.6 5.5 0.62", "21 (4 O) 1.80 1.88 -12.6 -12.6 -13.1 -13.9 0.63", "22 (4 O) 1.81 1.86 -13.4 -13.4 -14.1 -14.8 0.87", "23 (4 O) 1.86 1.87 10.4 -10.4 -11.0 11.3 0.99"], "mean_size_of_C_Q_MHz": {"all": {"r²SCAN": 14.0, "LAK": 14.0, "HSE06": 14.6, "semicore r²SCAN": 15.4}, "the 23 with 4 O": {"r²SCAN": 14.3, "LAK": 14.4, "HSE06": 15.0, "semicore r²SCAN": 15.8}}}, "⁶⁷Zn": {"columns": "the atom (and its neighbours), its shortest and longest bonds in Å, C_Q in MHz in r²SCAN, LAK, HSE06 and semicore r²SCAN, and η in r²SCAN", "rows": ["24 (4 O) 1.91 2.07 24.1 24.5 -25.4 25.3 1.00", "25 (4 O) 1.93 1.98 -15.6 -15.9 -16.5 -15.9 0.45", "26 (4 O) 1.90 2.20 21.2 21.7 21.5 23.0 0.66", "27 (5 O) 2.00 2.10 19.6 19.9 19.8 20.0 0.45", "28 (4 O) 1.89 2.06 -22.6 -22.8 -23.5 -23.1 0.37", "29 (5 O) 1.95 2.27 21.1 21.6 21.3 22.6 0.49", "30 (4 O) 1.90 2.09 18.3 18.5 19.1 18.6 0.62", "31 (4 O) 1.90 2.04 -14.7 -14.9 -15.3 -16.0 0.61", "32 (5 O) 1.99 2.13 -10.4 -10.6 -10.7 -10.5 0.39", "33 (4 O) 1.92 2.03 20.1 20.5 20.7 20.6 0.38", "34 (4 O) 1.91 2.20 21.2 21.6 21.6 21.1 0.75", "35 (5 O) 1.94 2.31 -20.8 -21.1 -21.3 -20.4 0.94", "36 (4 O) 1.92 2.05 24.3 24.8 24.5 25.3 0.53", "37 (4 O) 1.87 2.09 23.7 24.0 24.4 23.7 0.74", "38 (4 O) 1.93 2.10 20.6 21.0 20.8 21.4 0.47", "39 (4 O) 1.97 2.06 17.1 17.5 17.3 18.8 0.78", "40 (4 O) 1.90 2.08 -21.9 -22.1 -22.9 -22.6 0.37", "41 (4 O) 1.91 2.04 15.9 16.2 16.5 15.6 0.50", "42 (4 O) 1.93 2.14 18.2 18.6 18.9 18.6 0.54", "43 (4 O) 1.92 2.21 27.8 28.3 28.0 29.4 0.13", "44 (4 O) 1.92 2.08 20.0 20.5 20.4 20.4 0.64", "45 (4 O) 1.86 2.28 36.7 37.2 37.5 37.6 0.82", "46 (4 O) 1.91 2.01 12.9 13.3 13.4 13.2 0.40", "47 (4 O) 1.86 2.13 -30.8 -30.9 -32.5 -32.0 0.51", "48 (4 O) 1.93 2.02 25.0 25.4 25.1 26.2 0.20", "49 (5 O) 1.96 2.30 20.0 20.4 20.1 20.7 0.59", "50 (4 O) 1.91 2.00 14.9 15.3 15.2 16.0 0.52", "51 (4 O) 1.87 2.09 20.9 20.9 21.5 21.5 0.92", "52 (4 O) 1.96 2.01 -4.5 -4.5 -4.6 -5.0 0.93", "53 (4 O) 1.94 2.06 18.0 18.4 18.5 18.7 0.41", "54 (4 O) 1.84 2.17 -28.3 -28.6 -29.8 -29.8 0.87", "55 (5 O) 1.97 2.17 28.0 28.7 28.3 30.1 0.75", "56 (4 O) 1.94 2.02 -19.6 -19.8 -20.3 -20.3 0.94", "57 (4 O) 1.93 2.05 39.9 40.6 40.3 40.9 0.43", "58 (4 O) 1.90 2.00 18.5 18.7 18.6 19.5 0.69", "59 (5 O) 1.96 2.19 12.1 12.3 12.2 13.0 0.68", "60 (4 O) 1.84 2.32 37.8 38.2 -39.0 -39.0 0.97", "61 (5 O) 1.94 2.19 25.1 25.5 25.2 26.2 0.85", "62 (4 O) 1.93 1.99 -16.3 -16.6 -17.1 -16.2 0.82", "63 (4 O) 1.90 2.21 -25.5 -26.0 -26.6 -27.4 0.97", "64 (5 O) 1.94 2.10 14.7 14.9 14.7 15.2 0.25", "65 (4 O) 1.87 2.03 -15.7 15.8 -16.6 -16.5 0.98", "66 (4 O) 1.88 2.12 29.4 30.0 30.1 29.7 0.55", "67 (4 O) 1.94 2.12 13.3 13.3 13.6 13.7 0.53", "68 (4 O) 1.91 2.37 39.8 40.7 40.3 41.4 0.42", "69 (4 O) 1.92 1.96 20.5 20.7 20.8 20.5 0.68", "70 (5 O) 1.94 2.40 -22.2 -22.6 -23.2 -22.8 0.30", "71 (4 O) 1.85 2.08 26.5 26.8 27.0 27.5 0.90"], "mean_size_of_C_Q_MHz": {"all": {"r²SCAN": 21.6, "LAK": 21.9, "HSE06": 22.1, "semicore r²SCAN": 22.4}, "the 38 with 4 O": {"r²SCAN": 22.2, "LAK": 22.5, "HSE06": 22.8, "semicore r²SCAN": 23.0}, "the 10 with 5 O": {"r²SCAN": 19.4, "LAK": 19.8, "HSE06": 19.7, "semicore r²SCAN": 20.1}}}, "¹⁷O": {"columns": "the atom (and its neighbours), its shortest and longest bonds in Å, C_Q in MHz in r²SCAN, LAK, HSE06 and semicore r²SCAN, and η in r²SCAN", "rows": ["72 (Ga2Zn) 1.81 1.96 5.78 5.38 5.99 5.79 0.25", "73 (Zn4) 1.93 1.99 -2.22 -2.07 -2.27 -2.21 0.83", "74 (Ga3) 1.87 1.89 6.15 5.67 6.40 6.17 0.07", "75 (Ga2Zn) 1.83 1.89 5.95 5.52 6.14 5.97 0.30", "76 (GaZn3) 1.97 2.08 2.48 2.39 2.52 2.47 0.83", "77 (GaZn2) 1.81 1.94 4.66 4.39 4.79 4.66 0.42", "78 (GaZn2) 1.83 1.96 4.41 4.09 4.55 4.42 0.54", "79 (GaZn2) 1.80 1.96 4.74 4.35 4.93 4.75 0.44", "80 (GaZn2) 1.81 1.95 5.43 5.00 5.61 5.44 0.45", "81 (GaZn3) 1.88 2.15 -2.66 -2.56 -2.75 -2.66 0.35", "82 (Ga2Zn) 1.84 2.00 5.61 5.25 5.79 5.63 0.46", "83 (Zn4) 1.94 2.10 -2.02 -1.93 -2.06 -2.01 0.52", "84 (GaZn3) 1.90 2.19 3.03 2.80 3.15 3.02 0.39", "85 (GaZn3) 1.86 2.12 2.96 2.73 3.07 2.95 0.74", "86 (GaZn3) 1.86 2.13 2.71 2.58 2.81 2.72 0.79", "87 (Zn3) 1.86 1.87 3.95 3.53 4.11 3.95 0.32", "88 (GaZn3) 1.88 2.09 -2.60 -2.54 -2.69 -2.61 0.69", "89 (GaZn3) 1.81 2.10 3.33 3.12 3.43 3.34 0.86", "90 (Ga2Zn) 1.82 2.00 5.77 5.36 5.98 5.78 0.44", "91 (GaZn3) 1.84 2.18 2.93 2.79 3.05 2.93 0.93", "92 (Zn4) 1.91 2.00 1.53 1.46 1.57 1.53 0.36", "93 (GaZn3) 1.88 2.20 2.85 2.72 2.98 2.86 0.64", "94 (Ga2Zn) 1.83 1.93 4.69 4.24 4.90 4.71 0.26", "95 (GaZn3) 1.84 2.09 2.14 2.01 2.22 2.14 0.91", "96 (GaZn3) 1.88 2.13 -3.06 -2.90 -3.17 -3.07 0.59", "97 (Ga2Zn) 1.80 1.98 4.32 3.98 4.49 4.33 0.87", "98 (GaZn3) 1.85 2.31 -3.62 -3.43 -3.78 -3.64 0.58", "99 (GaZn2) 1.82 2.00 -4.70 -4.35 -4.89 -4.72 0.88", "100 (GaZn3) 1.88 2.15 -2.18 -2.07 -2.25 -2.17 0.77", "101 (Ga3) 1.83 1.88 5.23 4.87 5.42 5.25 0.34", "102 (Ga2Zn) 1.81 1.97 -5.17 -4.84 -5.40 -5.20 0.90", "103 (Ga2Zn) 1.82 1.90 4.54 4.19 4.74 4.55 0.29", "104 (Ga2Zn2) 1.86 2.17 -3.00 -2.85 -3.12 -3.01 0.84", "105 (Ga2Zn2) 1.86 2.40 3.42 3.19 3.60 3.43 0.41", "106 (GaZn3) 1.85 2.15 -2.52 -2.34 -2.68 -2.54 0.63", "107 (GaZn2) 1.82 2.02 -5.05 -4.73 -5.29 -5.07 0.79", "108 (GaZn3) 1.85 2.32 -3.41 -3.21 -3.59 -3.41 0.71", "109 (GaZn3) 1.84 2.30 3.26 3.17 3.34 3.27 0.61", "110 (GaZn3) 1.92 2.06 -1.99 -1.98 -1.95 -1.97 0.29", "111 (Ga2Zn2) 1.89 2.06 -1.49 -1.38 -1.58 -1.50 0.48", "112 (Ga2Zn) 1.81 2.01 5.67 5.27 5.85 5.69 0.92", "113 (GaZn3) 1.92 2.09 -3.68 -3.54 -3.82 -3.68 0.24", "114 (GaZn3) 1.83 2.11 -2.68 -2.55 -2.78 -2.69 0.81", "115 (GaZn3) 1.84 2.09 3.08 2.91 3.17 3.09 0.62", "116 (Zn3) 1.84 1.87 4.87 4.44 5.07 4.89 0.29", "117 (GaZn2) 1.79 1.97 3.32 3.06 3.44 3.34 0.57", "118 (Ga2Zn) 1.83 1.92 4.24 3.97 4.40 4.25 0.55", "119 (Zn3) 1.90 1.91 4.12 3.82 4.29 4.12 0.88", "120 (Ga2Zn2) 1.87 2.19 1.97 1.80 2.08 1.99 0.37", "121 (Zn4) 1.96 2.09 -1.60 -1.39 -1.70 -1.59 0.24", "122 (Ga2Zn) 1.80 2.07 4.78 4.46 4.95 4.79 0.80", "123 (Zn4) 1.94 2.08 2.48 2.21 2.61 2.47 0.75", "124 (GaZn3) 1.87 2.21 5.65 5.31 5.85 5.66 0.60", "125 (Ga2Zn2) 1.86 2.37 3.74 3.54 3.87 3.73 0.86", "126 (GaZn2) 1.81 1.96 4.33 4.00 4.54 4.33 0.76", "127 (Zn4) 1.92 2.16 -1.30 -1.37 -1.29 -1.30 0.39", "128 (GaZn3) 1.82 2.11 -2.13 -1.98 -2.29 -2.13 0.47", "129 (GaZn2) 1.82 1.95 5.43 5.10 5.58 5.42 0.42", "130 (Ga3) 1.87 1.91 5.85 5.38 6.12 5.86 0.41", "131 (GaZn3) 1.87 2.19 3.05 2.93 3.13 3.05 0.92", "132 (GaZn3) 1.86 2.06 -2.72 -2.64 -2.84 -2.73 0.26", "133 (GaZn3) 1.94 2.06 -2.64 -2.54 -2.72 -2.64 0.70", "134 (Zn4) 1.91 2.17 1.40 1.36 1.39 1.40 0.69", "135 (GaZn3) 1.88 2.17 4.88 4.52 5.09 4.88 0.35", "136 (Zn4) 1.91 1.99 1.60 1.60 1.56 1.58 0.58", "137 (GaZn3) 1.91 2.09 -3.86 -3.74 -3.96 -3.87 0.77", "138 (GaZn2) 1.82 2.10 -4.83 -4.58 -5.01 -4.84 0.85", "139 (GaZn2) 1.84 1.90 5.24 4.82 5.44 5.26 0.26", "140 (Zn4) 1.96 2.06 2.91 2.71 3.01 2.89 0.76", "141 (GaZn3) 1.84 2.28 2.43 2.19 2.57 2.43 0.49", "142 (GaZn3) 1.84 2.08 -3.36 -3.20 -3.49 -3.37 0.53", "143 (GaZn2) 1.82 1.94 3.28 2.96 3.48 3.28 0.41", "144 (Ga2Zn) 1.83 1.93 5.55 5.16 5.73 5.57 0.41", "145 (Ga2Zn) 1.87 2.04 4.58 4.35 4.68 4.58 0.39", "146 (GaZn2) 1.83 1.94 4.29 4.01 4.42 4.30 0.85", "147 (Ga2Zn2) 1.89 2.27 -2.68 -2.57 -2.80 -2.69 0.77", "148 (GaZn2) 1.83 1.95 4.39 -4.08 4.60 4.40 0.97", "149 (GaZn3) 1.89 2.04 -2.56 -2.44 -2.69 -2.58 0.22", "150 (Zn4) 1.91 2.05 -1.69 -1.63 -1.78 -1.67 0.69", "151 (GaZn3) 1.86 2.11 -3.39 -3.19 -3.51 -3.40 0.93", "152 (GaZn2) 1.83 1.93 4.54 4.04 4.76 4.55 0.64", "153 (GaZn2) 1.80 1.92 4.68 4.25 4.86 4.68 0.83", "154 (GaZn2) 1.81 1.98 4.80 -4.40 4.98 4.81 0.95", "155 (Ga2Zn) 1.82 1.95 4.84 4.35 5.06 4.85 0.35"], "mean_size_of_C_Q_MHz": {"all": {"r²SCAN": 3.67, "LAK": 3.43, "HSE06": 3.81, "semicore r²SCAN": 3.68}, "the 37 with 3 metals": {"r²SCAN": 4.86, "LAK": 4.49, "HSE06": 5.05, "semicore r²SCAN": 4.87}, "the 47 with 4 metals": {"r²SCAN": 2.74, "LAK": 2.6, "HSE06": 2.84, "semicore r²SCAN": 2.74}}}, "run_times": ["r²SCAN ground state, with core levels and field gradients, in VASP (156 atoms): 485 s on 16 vCPUs (AMD EPYC).", "LAK ground state, with core levels and field gradients, in VASP (156 atoms): 611 s on 16 vCPUs (Intel Xeon).", "HSE06 ground state, with core levels and field gradients, in VASP (156 atoms): 2,783 s on 16 vCPUs (AMD EPYC).", "semicore r²SCAN ground state, with core levels and field gradients, in VASP (156 atoms): 2,557 s on 16 vCPUs (AMD EPYC)."]}